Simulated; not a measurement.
{"formula": "CaV2O6", "space_group": "C2/m", "property": "Seebeck coefficient against doping and temperature", "of": {"carriers": "electrons"}, "method": {"name": "Boltzmann equation at a constant relaxation time, on r²SCAN's bands with spin–orbit coupling", "program": "The DFT code and BoltzTraP2 26.3.1", "known_error": "In our only tests with gaps over 1 eV in r²SCAN, on three oxides and TiCoSb, whose gaps reach 2.2 eV, it fell short of all 14 measured coefficients, typically by a third."}, "notes": ["BoltzTraP2 interpolated the bands from 145 k-points that symmetry leaves distinct, and misses further points near the edges by about 1 meV.", "Each mass is that of one parabolic band with as many electrons and the same conductivity or Seebeck coefficient.", "While one sign of carrier conducts, the coefficient depends on how the relaxation time changes with energy, and not on its length. The second set of values has scattering in proportion to the density of states, which in doped crystals missed measurements by more, nearly always falling short, and sometimes had the wrong sign.", "Doping only moves the Fermi level in the static crystal's bands, which is crude at 10²¹ per cm³. Phonon drag and polarons are left out, and whether the crystal can be so doped or so heated isn't calculated.", "The remaining notes are on the crystal's structure and ground state.", "In our tests on thirteen oxides of pentavalent V, the gap in r²SCAN was from 13% narrower than the measured one to 30% wider, and more often wider."], "caution": "Some of these results are doubtful; see the notes after them.", "structure": {"cell": {"a": 10.114, "b": 3.636, "c": 7.132, "beta": 103.49}, "sites": [["Ca", "2a", 0, 0, 0], ["V", "4i", 0.2363, 0, 0.6712], ["O", "4i", 0.0903, 0, 0.7284], ["O", "4i", 0.246, 0, 0.3964], ["O", "4i", 0.3601, 0, 0.8739]], "relaxed_in": "r²SCAN", "starting_structure": "a calculated one from the Materials Project"}, "values": {"net_doping_per_cm3": [1e+18, 1e+19, 1e+20, 1e+21], "seebeck_coefficient_microvolt_per_K": {"300 K": [-830, -632, -434, -239], "600 K": [-884, -686, -487, -288], "900 K": [-897, -699, -500, -300]}, "seebeck_coefficient_with_scattering_by_density_of_states_microvolt_per_K": {"300 K": [-808, -610, -412, -223], "600 K": [-884, -686, -488, -291], "900 K": [-910, -712, -514, -315]}, "seebeck_coefficient_by_axis_microvolt_per_K": {"best conducting": {"300 K": [-848, -650, -451, -253], "600 K": [-889, -691, -492, -292], "900 K": [-898, -700, -501, -301]}, "second": {"300 K": [-794, -596, -398, -209], "600 K": [-880, -682, -484, -288], "900 K": [-903, -705, -506, -307]}, "third": {"300 K": [-764, -565, -367, -168], "600 K": [-811, -613, -414, -214], "900 K": [-837, -639, -440, -240]}}, "conductivity_over_relaxation_time_1e18_per_ohm_m_s": {"300 K": [0.0031, 0.031, 0.31, 3.1], "600 K": [0.0029, 0.029, 0.29, 2.8], "900 K": [0.0026, 0.026, 0.26, 2.5]}, "conductivity_over_relaxation_time_by_axis_1e18_per_ohm_m_s": {"best conducting": {"300 K": [0.0068, 0.068, 0.68, 6.9], "600 K": [0.0067, 0.067, 0.67, 6.7], "900 K": [0.0061, 0.061, 0.61, 6.0]}, "second": {"300 K": [0.0019, 0.019, 0.19, 1.7], "600 K": [0.0015, 0.015, 0.15, 1.5], "900 K": [0.0013, 0.013, 0.13, 1.3]}, "third": {"300 K": [0.00075, 0.0075, 0.074, 0.63], "600 K": [0.00038, 0.0038, 0.038, 0.34], "900 K": [0.00025, 0.0025, 0.025, 0.23]}}, "fermi_level_above_the_conduction_band_bottom_eV": {"300 K": [-0.19, -0.13, -0.07, -0.01], "600 K": [-0.43, -0.31, -0.19, -0.07], "900 K": [-0.68, -0.5, -0.32, -0.14]}, "conductivity_mass_in_electron_masses": {"300 K": [9.0, 9.0, 9.0, 9.2], "600 K": [9.8, 9.8, 9.8, 9.9], "900 K": [11, 11, 11, 11]}, "seebeck_mass_in_electron_masses": {"300 K": [14, 14, 14, 13], "600 K": [10, 10, 10, 10], "900 K": [7.6, 7.6, 7.6, 7.3]}, "highest_power_factor_over_relaxation_time_1e10_W_per_m_K2_s": {"300 K": 18, "600 K": 24, "900 K": 23}, "doping_at_that_power_factor_per_cm3": {"300 K": 1e+21, "600 K": 1e+21, "900 K": 1e+21}, "seebeck_coefficient_at_that_power_factor_microvolt_per_K": {"300 K": -239, "600 K": -288, "900 K": -300}, "gap_of_these_bands_eV": 3.2}, "ground_state": {"method": "r²SCAN", "program": "dft", "energy_above_hull_meV_per_atom": 0, "magnetic_order": "none"}, "notes_on_the_results": {"notes": ["The electrons are so heavy that they may hop rather than move in bands, which the calculation assumes.", "The bands have a gap of 3.20 eV, against a gap of 3.20 eV without spin–orbit coupling.", "Within 0.3 eV of their bottom, the conduction bands have minima at the zone-boundary point k = (0.5, 0.5, 0) (one valley), at the zone-boundary point k = (1, 0, 0) (one valley, 0.03 eV higher) and at a point near k = (0, 0.56, 0) (2 valleys, 0.07 eV higher). Here k is in the reciprocal axes of the conventional cell. Valleys with a barrier of under 15 meV between them count as one.", "The values without an axis are for grains of all orientations side by side. In so low a symmetry the axes are the conductivity's principal ones, which are found anew at each doping and temperature. It can conduct under 5% as well along the third as it does at best, so the coefficient there is of little use.", "The highest power factor is sought among the dopings of 10¹⁷ to 10²¹ per cm³ that give the coefficient the carriers' own sign, and leave the Fermi level within 0.5 eV of the gap. At 300, 600 and 900 K it is still rising at one of those limits.", "The remaining notes are on the crystal's structure and ground state.", "Only estimates put some other structures of this formula higher, so one may still be lower. They rest partly on a stored DFT result in the DFT code's r²SCAN, and partly on a structure that a learned potential relaxed, and DFT didn't."]}, "run_times": {"this_property": ["r²SCAN+SOC single point with band energies, 2 runs (9 atoms, 100 k-points): 47 s (bands at 88 k-points) and 51 s (bands at 97 k-points) on 16 vCPUs.", "BoltzTraP2, band interpolation and Boltzmann transport (9 atoms, 10 bands, 145 irreducible k-points): 8 s on 4 vCPUs (AMD EPYC).", "BoltzTraP2, band interpolation and search for valleys (9 atoms, 10 bands, 145 irreducible k-points): 3 s on 4 vCPUs (AMD EPYC).", "Together these used 27 vCPU-minutes."]}}